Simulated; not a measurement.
{"material": "amorphous SiO₂/largely crystalline HfO₂ with an oxide layer of 75% Lu and 25% Be", "family": "dipole layers between amorphous silica and largely crystalline hafnia", "design": {"dopant": "Lu", "codopant": "Be", "share": 25}, "added_cations_1e14_per_cm2": {"Be": 1.81, "Lu": 5.44}, "method": "Learned potentials made this structure. NEP89 quenched the two films, and PET-MAD relaxed them, and then, with every mass set to 25 u, melted the middle of the stack at 5000 K, held it at 3200 K for 4.5 ps, cooled it to 1400 K in 9 ps and then to 100 K, and relaxed it. r²SCAN at 500 eV (PAW, Γ point, dipole correction) then relaxed it for up to 12 steps, towards 0.12 eV/Å. Atoms tagged 0 stayed where the potentials put them, and those tagged 2 moved as one body. The undoped stacks' and crystalline oxides' values were calculated beforehand in the DFT code, with the same PAW files. A threshold shift is the vacuum step of a blank, which is the same stack with a layer of HfO₂, less this stack's.", "check_against_measurements": "This method missed its check: for six elements, differences between mean shifts were 0.32 V off, where 0.25 was allowed and predicting no change gives 0.44. That supports a large change's direction, and not its size. The other quantities are unchecked. No measured shift was compared for Be. No measured shift was compared for Lu.", "limits": "There is no silicon channel, gate metal or fixed charge, and the layer was put at the interface by hand. The potentials have no explicit long-range electrostatics. PET-MAD's energies favour large dipoles more than r²SCAN's do, so it probably exaggerates differences between layers. The slab's free faces can set its gap. The melt's height is fixed by an assumed volume for each oxide, which the added thickness mostly repeats.", "note": "This is one small glass. Its step scatters from glass to glass by 0.6 to 1.2 V, depending on the layer, so only the mean of many is a prediction. A state's shares are as the DFT code divides it among the atoms, and another division would give other shares.", "zero_of_the_shifts": "The blank only adds HfO₂ to HfO₂, which should shift nothing, yet its vacuum step lies 0.26 ± 0.05 V from that of the stack with no layer, for an unknown cause. So the zero of these shifts is unsure by about that much, and those from the blank were mostly more negative than the measured ones. This layer's mean shift is negative from the blank and positive from the stack with no layer, so the calculation doesn't show which way it moves a threshold.", "threshold_shift_of_all_cells_V": {"mean": -0.246, "standard_error": 0.077, "cells": 128, "mean_from_the_stack_with_no_layer": 0.019}, "r2SCAN": {"vacuum_step_hafnia_less_silica_eV": -1.266, "slab_gap_eV": 4.173, "highest_filled_state_shares": {"Si": 0.0, "O": 0.94, "Hf": 0.04, "Lu": 0.02, "Be": 0.01}, "lowest_empty_state_shares": {"Si": 0.0, "O": 0.4, "Hf": 0.6, "Lu": 0.0, "Be": 0.0}, "threshold_shift_V": -0.214, "largest_force_left_eV_per_angstrom": 0.094, "dopants": {"Be": {"effective_coordination_number": 3.35, "oxygen_bond_angstrom": 1.601, "share_of_its_oxygens_on_Si": 0.29, "share_of_its_oxygens_on_Hf": 0.71}, "Lu": {"effective_coordination_number": 5.38, "oxygen_bond_angstrom": 2.213, "share_of_its_oxygens_on_Si": 0.59, "share_of_its_oxygens_on_Hf": 0.56}}, "Si_O_Si_bridges": 39, "oxygens_on_one_Si": 18, "O_O_bonds": 0}, "structure_from_the_learned_potentials": {"cell_angstrom": [10.5, 10.5, 29.0], "elements": "Si O Si O O O O O O Si O O Si O O O Si O O O Si O O O Si O O O O O Si O Si Si Si Si Si Si O O O O O Si Si O O O Si O O Si O Si Si O O Si O Si O O O O Si O O O O O Si O O Hf O O O O O O O O Hf Hf O Hf O O Hf O O O O O O O O O Hf Hf Hf Hf Hf Hf Hf O Hf O O O O O Hf Hf Hf Hf O O O Hf O O O Hf O O O Hf O O O O O Hf Hf O O O O Hf O Hf O O O O O Lu Lu O Lu O Lu Lu O Be Lu O O Be O O O", "tags": "0010100110000100011111110000010100001110001101101101011001100100011011102112212211121121212121122212121112211112112122112222112222121221121212211111111111111111111", "positions_angstrom": [[4.132, 8.754, 6.108], [2.688, 8.373, 5.406], [9.067, 9.172, 13.426], [7.721, 10.191, 6.469], [8.068, 8.785, 12.218], [3.812, 10.216, 6.716], [1.936, 1.716, 6.226], [4.667, 2.253, 10.466], [5.757, 8.602, 10.949], [5.612, 3.394, 6.82], [0.353, 2.418, 8.316], [10.269, 0.332, 6.822], [8.254, 7.881, 8.643], [9.91, 2.74, 10.528], [8.756, 3.938, 8.078], [3.432, 5.638, 8.526], [9.342, 2.672, 8.91], [2.034, 1.659, 10.821], [4.535, 5.54, 13.277], [5.312, 4.737, 10.761], [5.702, 5.235, 12.244], [8.412, 8.521, 14.78], [8.884, 6.42, 17.413], [1.371, 6.138, 10.084], [0.407, 1.832, 6.778], [3.043, 1.366, 8.496], [9.001, 9.326, 8.626], [4.945, 4.82, 6.396], [0.233, 7.231, 5.727], [1.616, 6.324, 12.737], [9.237, 6.753, 6.166], [3.353, 7.801, 10.211], [8.638, 3.799, 6.451], [2.546, 6.866, 9.151], [3.883, 5.871, 6.971], [1.753, 7.31, 6.253], [0.847, 5.565, 11.53], [9.854, 1.426, 14.109], [3.842, 10.314, 10.447], [9.83, 2.774, 5.95], [2.514, 5.866, 6.076], [5.71, 3.415, 8.424], [1.455, 3.971, 11.837], [2.55, 7.119, 16.625], [7.04, 8.724, 6.25], [1.094, 4.174, 15.467], [0.099, 8.873, 13.262], [8.46, 1.379, 8.432], [5.818, 3.342, 10.036], [0.226, 1.788, 12.749], [4.424, 7.41, 6.996], [7.1, 7.826, 11.379], [5.634, 8.903, 5.446], [1.728, 3.425, 16.786], [0.826, 2.505, 11.416], [9.16, 6.843, 7.789], [8.917, 5.226, 5.738], [3.428, 1.303, 10.052], [7.927, 7.33, 10.088], [3.354, 1.25, 6.927], [6.888, 8.104, 7.772], [9.771, 5.338, 11.736], [7.098, 3.296, 6.154], [4.581, 2.198, 6.416], [8.854, 0.055, 7.582], [3.801, 8.983, 12.704], [6.73, 6.5, 12.207], [1.863, 7.658, 7.873], [10.185, 8.066, 19.473], [7.334, 3.098, 10.532], [4.171, 8.895, 11.113], [8.114, 7.74, 5.503], [9.021, 1.564, 23.54], [1.723, 0.025, 16.33], [2.532, 5.262, 20.002], [6.212, 1.561, 23.59], [9.022, 5.066, 23.537], [10.22, 5.376, 19.666], [1.282, 3.313, 21.778], [3.777, 8.562, 23.541], [7.704, 8.645, 19.989], [2.659, 1.591, 19.96], [5.836, 4.567, 15.047], [10.316, 10.311, 23.166], [6.577, 4.11, 13.076], [6.538, 3.429, 18.768], [3.772, 1.569, 23.536], [8.425, 3.33, 17.913], [7.649, 1.563, 22.067], [1.232, 10.18, 18.384], [3.813, 6.812, 21.581], [6.341, 6.892, 18.561], [9.028, 8.564, 23.54], [10.275, 1.597, 19.852], [6.117, 3.543, 16.736], [3.769, 5.066, 23.541], [6.211, 5.062, 23.591], [3.807, 3.32, 21.581], [1.145, 6.71, 19.432], [5.066, 6.813, 23.167], [7.746, 7.033, 15.952], [2.401, 5.064, 22.065], [9.673, 3.404, 19.467], [4.63, 6.991, 19.526], [8.431, 6.795, 19.358], [6.532, 3.313, 21.777], [10.319, 6.813, 23.162], [2.648, 10.231, 14.538], [1.511, 6.343, 17.556], [0.455, 3.422, 17.788], [2.589, 8.296, 19.912], [9.058, 3.312, 21.583], [3.483, 3.467, 19.442], [6.789, 10.354, 18.948], [7.649, 5.063, 22.066], [10.007, 10.181, 19.461], [9.061, 10.311, 21.583], [0.962, 5.064, 23.588], [6.499, 8.566, 16.646], [3.198, 10.232, 19.257], [0.962, 1.562, 23.594], [6.218, 8.564, 23.592], [6.535, 10.312, 21.775], [5.062, 3.313, 23.164], [3.046, 3.959, 17.543], [7.989, 5.251, 15.068], [6.537, 6.814, 21.78], [5.069, 10.311, 23.165], [1.285, 10.313, 21.778], [3.812, 10.31, 21.584], [2.276, 1.976, 16.321], [9.062, 6.814, 21.58], [6.372, 0.777, 17.226], [2.404, 8.564, 22.067], [2.398, 1.564, 22.067], [7.293, 1.634, 19.869], [5.8, 6.341, 15.93], [1.288, 6.815, 21.773], [8.637, 10.223, 18.109], [10.312, 3.312, 23.167], [2.868, 6.496, 15.175], [7.654, 8.563, 22.068], [0.969, 8.562, 23.59], [4.899, 2.229, 18.75], [3.568, 0.038, 17.352], [5.243, 0.321, 14.65], [0.057, 0.827, 15.406], [2.645, 4.747, 13.983], [9.414, 4.087, 16.162], [5.062, 4.807, 19.443], [7.018, 10.267, 15.549], [8.704, 0.288, 13.71], [4.553, 1.854, 16.463], [2.0, 8.212, 13.852], [5.039, 9.183, 19.376], [4.048, 10.174, 13.954], [8.512, 3.747, 12.234], [3.931, 7.301, 17.567], [4.171, 3.476, 14.904], [5.514, 7.403, 17.103], [9.039, 2.819, 14.344], [1.769, 8.463, 16.132], [7.745, 4.867, 19.931]]}, "structure_after_r2SCAN": {"cell_angstrom": [10.5, 10.5, 29.0], "elements": "Si O Si O O O O O O Si O O Si O O O Si O O O Si O O O Si O O O O O Si O Si Si Si Si Si Si O O O O O Si Si O O O Si O O Si O Si Si O O Si O Si O O O O Si O O O O O Si O O Hf O O O O O O O O Hf Hf O Hf O O Hf O O O O O O O O O Hf Hf Hf Hf Hf Hf Hf O Hf O O O O O Hf Hf Hf Hf O O O Hf O O O Hf O O O Hf O O O O O Hf Hf O O O O Hf O Hf O O O O O Lu Lu O Lu O Lu Lu O Be Lu O O Be O O O", "tags": "0010100110000100011111110000010100001110001101101101011001100100011011102112212211121121212121122212121112211112112122112222112222121221121212211111111111111111111", "positions_angstrom": [[4.132, 8.754, 6.108], [2.688, 8.373, 5.406], [8.963, 9.299, 13.257], [7.721, 10.191, 6.469], [7.988, 8.851, 12.063], [3.812, 10.216, 6.716], [1.936, 1.716, 6.226], [4.518, 2.404, 10.494], [5.716, 8.686, 10.782], [5.612, 3.394, 6.82], [0.353, 2.418, 8.316], [10.269, 0.332, 6.822], [8.254, 7.881, 8.643], [9.808, 2.767, 10.515], [8.756, 3.938, 8.078], [3.432, 5.638, 8.526], [9.342, 2.672, 8.91], [1.929, 1.715, 10.791], [4.22, 5.656, 12.983], [5.275, 4.905, 10.54], [5.47, 5.371, 12.06], [8.33, 8.621, 14.608], [8.49, 6.382, 17.065], [1.302, 6.15, 9.967], [0.407, 1.832, 6.778], [3.043, 1.366, 8.496], [9.001, 9.326, 8.626], [4.945, 4.82, 6.396], [0.233, 7.231, 5.727], [1.354, 6.444, 12.58], [9.237, 6.753, 6.166], [3.306, 7.838, 10.198], [8.638, 3.799, 6.451], [2.546, 6.866, 9.151], [3.883, 5.871, 6.971], [1.753, 7.31, 6.253], [0.662, 5.641, 11.374], [9.645, 1.526, 13.956], [3.789, 10.404, 10.456], [9.83, 2.774, 5.95], [2.514, 5.866, 6.076], [5.71, 3.415, 8.424], [1.293, 4.064, 11.736], [2.234, 7.166, 16.349], [7.04, 8.724, 6.25], [0.753, 4.22, 15.194], [0.006, 9.079, 13.069], [8.46, 1.379, 8.432], [5.728, 3.408, 10.022], [0.193, 1.858, 12.742], [4.424, 7.41, 6.996], [7.009, 7.872, 11.28], [5.634, 8.903, 5.446], [1.405, 3.517, 16.523], [0.719, 2.559, 11.386], [9.16, 6.843, 7.789], [8.917, 5.226, 5.738], [3.347, 1.386, 10.064], [7.868, 7.291, 10.055], [3.354, 1.25, 6.927], [6.888, 8.104, 7.772], [9.59, 5.425, 11.517], [7.098, 3.296, 6.154], [4.581, 2.198, 6.416], [8.854, 0.055, 7.582], [3.796, 9.01, 12.626], [6.539, 6.614, 12.17], [1.863, 7.658, 7.873], [9.744, 8.126, 19.115], [7.202, 3.1, 10.563], [4.144, 8.961, 11.038], [8.114, 7.74, 5.503], [8.536, 1.63, 23.196], [1.455, 0.087, 16.056], [2.085, 5.328, 19.666], [5.727, 1.628, 23.246], [8.536, 5.133, 23.193], [9.788, 5.457, 19.358], [0.797, 3.379, 21.434], [3.292, 8.629, 23.197], [7.278, 8.693, 19.658], [2.234, 1.669, 19.62], [5.514, 4.603, 14.798], [9.831, 10.377, 22.822], [6.248, 4.17, 12.872], [6.159, 3.473, 18.471], [3.287, 1.635, 23.192], [8.08, 3.371, 17.649], [7.164, 1.63, 21.723], [0.848, 10.237, 18.064], [3.328, 6.878, 21.237], [5.958, 6.943, 18.267], [8.542, 8.631, 23.196], [9.863, 1.632, 19.569], [5.828, 3.551, 16.425], [3.284, 5.133, 23.197], [5.726, 5.128, 23.247], [3.322, 3.386, 21.237], [0.721, 6.784, 19.094], [4.581, 6.879, 22.823], [7.453, 7.08, 15.565], [1.915, 5.131, 21.721], [9.319, 3.455, 19.188], [4.239, 7.003, 19.231], [8.017, 6.836, 19.022], [6.047, 3.38, 21.433], [9.834, 6.88, 22.818], [2.523, 10.368, 14.328], [1.1, 6.451, 17.219], [0.146, 3.51, 17.557], [2.127, 8.359, 19.584], [8.573, 3.378, 21.239], [3.072, 3.544, 19.09], [6.363, 10.377, 18.719], [7.164, 5.13, 21.722], [9.606, 10.235, 19.107], [8.576, 10.378, 21.239], [0.477, 5.13, 23.244], [6.238, 8.586, 16.335], [2.784, 10.29, 18.973], [0.476, 1.628, 23.25], [5.733, 8.631, 23.248], [6.05, 10.379, 21.431], [4.576, 3.38, 22.82], [2.683, 4.19, 17.224], [7.712, 5.3, 14.692], [6.052, 6.881, 21.436], [4.584, 10.378, 22.821], [0.8, 10.38, 21.434], [3.326, 10.376, 21.24], [1.992, 2.059, 16.145], [8.576, 6.881, 21.236], [5.987, 0.806, 17.026], [1.919, 8.631, 21.723], [1.913, 1.63, 21.723], [6.846, 1.699, 19.571], [5.509, 6.38, 15.645], [0.803, 6.881, 21.429], [8.222, 10.283, 17.772], [9.827, 3.378, 22.823], [2.615, 6.532, 14.932], [7.168, 8.63, 21.724], [0.483, 8.628, 23.246], [4.486, 2.344, 18.39], [3.246, 0.077, 17.098], [5.138, 0.408, 14.456], [-0.255, 0.919, 15.294], [2.363, 4.79, 13.748], [9.104, 4.24, 15.965], [4.653, 4.876, 19.167], [6.914, 10.36, 15.446], [8.53, 0.397, 13.487], [4.265, 1.832, 16.107], [1.885, 8.302, 13.616], [4.625, 9.227, 19.109], [3.945, 10.232, 13.78], [8.279, 3.921, 12.197], [3.601, 7.338, 17.285], [3.867, 3.509, 14.607], [5.233, 7.429, 16.829], [8.798, 2.899, 14.149], [1.516, 8.535, 15.825], [7.304, 4.939, 19.601]]}, "run_times": ["melt and quench of 2 cells with the learned potential PET-MAD, 64 runs (163 atoms): 2,660 to 5,688 s each on 4 vCPUs (AMD EPYC, Intel Xeon).", "r²SCAN relaxation, 128 runs (163 atoms): 134 to 571 s each on 16 vCPUs (AMD EPYC, Intel Xeon).", "HSE06 single point, 4 runs (163 atoms): 427 to 854 s each on 16 vCPUs (AMD EPYC, Intel Xeon)."]}